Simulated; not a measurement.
{"formula": "Cs2SO4", "space_group": "Pnma", "property": "the optical frequencies, with the atoms that move in each", "method": {"name": "lattice dynamics at Γ, starting from the crystal as relaxed in AM05", "program": "VASP 6.6.1", "run_in": "AM05", "as_run": ["VASP calculated the vibrations at Γ from displacements in AM05, for the relaxed crystal."], "in_general": "The harmonic frequencies at the zone centre of the primitive cell are calculated in the ground state's own method and magnetic order, for a metal or an insulator. They leave out the longitudinal shift, anharmonicity and the rest of the zone, so they can't show that a crystal is stable. Against 15 or more crystals' measurements, r²SCAN's and HSE06's highest frequency was typically 2 or 3% off, more if soft. Our DFT code gives the force constants, or VASP the forces on displaced atoms, from which our own scripts take them. The scripts impose the crystal's symmetry and the acoustic sum rule, and find the modes."}, "notes": ["VASP calculated the vibrations at Γ from displacements in AM05, for the relaxed crystal."], "structure": {"cell": {"a": 8.437, "b": 6.276, "c": 11.05}, "sites": [["Cs", "4c", 0.0097, 0.25, 0.1944], ["Cs", "4c", 0.3318, 0.25, 0.9094], ["S", "4c", 0.2603, 0.25, 0.5832], ["O", "4c", 0.2053, 0.25, 0.4542], ["O", "4c", 0.4365, 0.25, 0.5884], ["O", "8d", 0.1973, 0.0554, 0.6448]], "relaxed_in": "AM05", "starting_structure": "a measured one from the Crystallography Open Database"}, "values": {"lowest_optical_vibration_at_Γ_in_cm⁻¹": 31, "highest_vibration_at_Γ_without_the_longitudinal_shift_in_cm⁻¹": 1116}, "notes_on_the_results": {"notes": ["Optical vibrations at Γ in cm⁻¹, each with the element that has the largest share of its kinetic energy: 31 (77% Cs), 35 (91% Cs), 38 (99% Cs), 39 (97% Cs), 40 (72% Cs), 42 (91% Cs), 45 (91% Cs), 46 (96% Cs), 46 (98% Cs), 47 (98% Cs), 50 (96% Cs), 53 (87% Cs), 54 (87% Cs), 55 (74% Cs), 55 (98% Cs), 57 (85% Cs), 58 (82% Cs), 58 (90% Cs), 64 (88% Cs), 70 (66% O), 70 (60% O), 72 (81% Cs), 72 (77% Cs), 79 (56% O), 82 (71% O), 82 (77% O), 82 (59% O), 84 (60% O), 84 (50% O), 88 (78% O), 90 (84% O), 90 (68% O), 91 (92% O), 93 (95% O), 97 (79% O), 98 (88% O), 98 (84% O), 100 (83% O), 101 (77% O), 104 (58% O), 104 (91% O), 105 (70% O), 107 (91% O), 113 (69% O), 125 (62% O), 417 (100% O), 420 (100% O), 420 (100% O), 422 (100% O), 422 (100% O), 424 (100% O), 424 (100% O), 424 (100% O), 577 (78% O), 578 (78% O), 579 (79% O), 580 (78% O), 581 (78% O), 581 (78% O), 582 (78% O), 582 (78% O), 583 (78% O), 584 (80% O), 585 (79% O), 590 (80% O), 938 (100% O), 939 (100% O), 939 (100% O), 939 (100% O), 1055 (54% O), 1061 (54% O), 1063 (54% O), 1064 (54% O), 1064 (54% O), 1065 (54% O), 1066 (54% O), 1083 (55% O), 1095 (55% O), 1099 (54% O), 1106 (54% O), 1116 (54% O). In a polar crystal these are the transverse frequencies.", "Each element's frequency in cm⁻¹, if one of its atoms moved in every primitive cell, all in step, with the other atoms held, as a root mean square over sites and directions: Cs 57, S 778 and O 575. The root mean square of all the frequencies at Γ, with the three acoustic ones as zero, is 526 cm⁻¹."]}, "run_times": {"this_calculation": ["VASP, AM05 forces in one displaced cell for Γ phonons, 26 runs (28 atoms, 16 k-points): 2.5 to 5.7 min each on 16 vCPUs, summing to 97 min."]}}